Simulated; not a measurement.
{"material": "amorphous SiO₂/largely crystalline HfO₂ with an oxide layer of 75% Ca and 25% La", "family": "dipole layers between amorphous silica and largely crystalline hafnia", "design": {"dopant": "La", "codopant": "Ca", "share": 75}, "added_cations_1e14_per_cm2": {"Ca": 5.44, "La": 1.81}, "method": "Learned potentials made this structure. NEP89 quenched the two films, and PET-MAD relaxed them, and then, with every mass set to 25 u, melted the middle of the stack at 5000 K, held it at 3200 K for 4.5 ps, cooled it to 1400 K in 9 ps and then to 100 K, and relaxed it. r²SCAN at 500 eV (PAW, Γ point, dipole correction) then relaxed it for up to 12 steps, towards 0.12 eV/Å. Atoms tagged 0 stayed where the potentials put them, and those tagged 2 moved as one body. The undoped stacks' and crystalline oxides' values were calculated beforehand in the DFT code, with the same PAW files. A threshold shift is the vacuum step of a blank, which is the same stack with a layer of HfO₂, less this stack's.", "check_against_measurements": "This method missed its check: for six elements, differences between mean shifts were 0.32 V off, where 0.25 was allowed and predicting no change gives 0.44. That supports a large change's direction, and not its size. The other quantities are unchecked. No measured shift was compared for Ca.", "limits": "There is no silicon channel, gate metal or fixed charge, and the layer was put at the interface by hand. The potentials have no explicit long-range electrostatics. PET-MAD's energies favour large dipoles more than r²SCAN's do, so it probably exaggerates differences between layers. The slab's free faces can set its gap. The melt's height is fixed by an assumed volume for each oxide, which the added thickness mostly repeats.", "note": "This is one small glass. Its step scatters from glass to glass by 0.6 to 1.2 V, depending on the layer, so only the mean of many is a prediction. A state's shares are as the DFT code divides it among the atoms, and another division would give other shares.", "zero_of_the_shifts": "The blank only adds HfO₂ to HfO₂, which should shift nothing, yet its vacuum step lies 0.26 ± 0.05 V from that of the stack with no layer, for an unknown cause. So the zero of these shifts is unsure by about that much, and those from the blank were mostly more negative than the measured ones.", "threshold_shift_of_all_cells_V": {"mean": -0.811, "standard_error": 0.077, "cells": 128, "mean_from_the_stack_with_no_layer": -0.547}, "r2SCAN": {"vacuum_step_hafnia_less_silica_eV": -1.204, "slab_gap_eV": 4.015, "highest_filled_state_shares": {"O": 0.95, "Si": 0.01, "Hf": 0.02, "Ca": 0.02, "La": 0.0}, "lowest_empty_state_shares": {"O": 0.41, "Si": 0.01, "Hf": 0.51, "Ca": 0.02, "La": 0.06}, "threshold_shift_V": 0.228, "largest_force_left_eV_per_angstrom": 0.083, "dopants": {"Ca": {"effective_coordination_number": 5.22, "oxygen_bond_angstrom": 2.357, "share_of_its_oxygens_on_Si": 0.38, "share_of_its_oxygens_on_Hf": 0.72}, "La": {"effective_coordination_number": 4.99, "oxygen_bond_angstrom": 2.44, "share_of_its_oxygens_on_Si": 0.09, "share_of_its_oxygens_on_Hf": 1.0}}, "Si_O_Si_bridges": 44, "oxygens_on_one_Si": 8, "O_O_bonds": 0}, "structure_from_the_learned_potentials": {"cell_angstrom": [10.5, 10.5, 29.0], "elements": "O O O O O O Si O Si Si Si O O O O O Si Si Si O O O O O O Si Si Si O O O Si O O O O Si O O O O Si O O O O Si Si O O Si Si O O Si O O O O O Si Si Si Si O O O Si O O O Si O O Hf O O Hf O Hf O O O Hf O Hf O O O O Hf O Hf Hf Hf Hf O O O O O O Hf O O O Hf O Hf O O O O Hf O O Hf Hf O O O Hf O O Hf O Hf O O O Hf Hf O O O Hf Hf O O O O Hf O O O Ca O La O O O La Ca O O Ca Ca Ca O Ca O", "tags": "10111001101101000101001001100010000101111001000010001111001111100101010121112212222122111221211121121122211112112222121221122112211122122111222111111111111111111", "positions_angstrom": [[8.146, 1.967, 10.473], [5.072, 6.774, 6.515], [3.962, 7.106, 10.472], [7.545, 5.356, 11.518], [0.885, 8.335, 12.098], [7.881, 7.636, 6.178], [1.552, 8.604, 6.52], [9.798, 0.166, 11.791], [4.042, 5.57, 9.847], [4.148, 9.952, 6.353], [7.666, 0.228, 14.381], [2.824, 4.654, 10.382], [2.979, 3.093, 6.422], [4.032, 1.226, 13.081], [3.766, 5.393, 8.245], [9.77, 1.144, 8.61], [4.413, 2.364, 6.654], [4.863, 7.929, 11.611], [8.202, 1.289, 9.013], [5.382, 4.923, 10.503], [1.189, 4.68, 8.004], [5.832, 3.13, 6.346], [3.671, 0.955, 10.426], [2.469, 7.542, 7.385], [9.342, 5.638, 5.457], [0.824, 6.76, 11.567], [2.996, 1.386, 11.848], [9.357, 4.074, 5.903], [6.7, 7.83, 8.369], [0.802, 9.751, 7.384], [1.045, 6.632, 9.963], [0.252, 5.694, 8.865], [4.373, 0.968, 5.805], [9.897, 6.681, 7.864], [2.63, 5.498, 5.922], [8.32, 7.653, 10.274], [3.447, 0.871, 8.807], [1.643, 10.029, 14.792], [0.783, 9.774, 9.901], [6.458, 4.274, 13.371], [9.802, 6.339, 11.959], [7.42, 2.819, 6.626], [1.883, 1.278, 8.624], [5.615, 6.74, 12.488], [0.444, 3.66, 5.815], [4.423, 2.023, 8.242], [1.805, 4.212, 6.547], [0.62, 0.262, 8.623], [5.963, 8.785, 10.768], [3.784, 10.035, 7.945], [9.432, 7.019, 6.324], [6.34, 7.835, 6.792], [7.664, 0.852, 12.89], [9.489, 5.132, 9.744], [7.181, 8.687, 9.68], [8.752, 0.981, 15.47], [8.34, 2.939, 5.217], [7.462, 1.465, 7.559], [1.719, 5.69, 12.427], [2.298, 2.86, 12.059], [5.932, 5.136, 12.083], [8.685, 6.144, 10.755], [2.728, 4.435, 11.968], [3.541, 6.37, 6.97], [8.438, 3.956, 7.301], [7.711, 10.177, 9.33], [2.795, 9.296, 5.648], [8.835, 1.524, 11.96], [5.598, 9.187, 6.228], [1.86, 0.262, 12.139], [0.24, 7.899, 5.781], [0.668, 9.886, 11.497], [7.684, 3.097, 21.764], [3.369, 1.476, 19.923], [10.029, 4.477, 18.047], [4.333, 8.835, 15.585], [7.684, 10.098, 21.765], [3.846, 1.343, 22.262], [3.42, 1.187, 15.938], [1.18, 6.592, 23.357], [7.728, 1.345, 23.722], [10.212, 6.594, 21.963], [10.212, 3.094, 21.965], [2.317, 3.259, 19.683], [2.475, 4.843, 23.733], [1.181, 3.092, 23.357], [8.73, 8.26, 20.105], [3.293, 3.345, 17.923], [1.343, 0.261, 18.206], [7.728, 4.845, 23.72], [6.435, 3.092, 23.351], [1.419, 8.334, 19.461], [9.098, 4.843, 22.249], [7.65, 2.954, 19.663], [2.296, 5.243, 16.564], [5.236, 8.484, 17.349], [0.034, 1.343, 23.778], [6.229, 1.648, 18.845], [6.536, 4.741, 19.426], [5.288, 1.342, 23.783], [8.681, 1.314, 20.147], [3.773, 6.718, 17.81], [1.181, 10.092, 23.358], [0.034, 4.844, 23.779], [2.434, 6.596, 21.776], [6.242, 7.062, 16.192], [7.249, 1.366, 16.846], [1.317, 5.595, 18.446], [8.238, 7.722, 15.926], [10.21, 10.092, 21.966], [2.074, 6.665, 15.332], [6.844, 9.915, 17.388], [4.959, 10.093, 21.97], [6.435, 6.592, 23.351], [2.475, 1.346, 23.734], [5.288, 8.342, 23.782], [3.546, 10.171, 14.389], [9.098, 1.343, 22.25], [0.519, 3.046, 19.05], [2.433, 3.097, 21.774], [7.685, 6.597, 21.764], [2.674, 6.752, 19.556], [9.163, 6.527, 14.804], [2.476, 8.345, 23.731], [3.847, 8.342, 22.26], [6.301, 7.624, 18.877], [7.789, 6.501, 19.598], [5.288, 4.842, 23.782], [7.727, 8.344, 23.719], [8.443, 3.006, 17.734], [2.633, 9.969, 19.568], [4.302, 1.639, 17.706], [0.034, 8.342, 23.779], [4.959, 3.093, 21.97], [3.409, 4.903, 20.177], [6.435, 10.092, 23.352], [9.098, 8.343, 22.249], [9.041, 4.731, 20.034], [5.72, 2.696, 16.636], [3.833, 8.36, 20.179], [4.959, 6.592, 21.968], [3.846, 4.842, 22.261], [2.433, 10.099, 21.775], [0.654, 4.021, 16.387], [7.829, 9.139, 14.501], [10.113, 9.2, 18.63], [4.181, 10.094, 18.223], [5.633, 5.07, 17.374], [9.507, 2.757, 12.664], [6.291, 0.817, 15.063], [4.041, 8.723, 12.768], [0.829, 1.126, 16.198], [8.756, 4.671, 13.464], [4.023, 4.756, 15.688], [9.807, 8.794, 16.51], [4.948, 2.93, 14.378], [4.245, 6.744, 14.426], [0.509, 8.018, 14.687], [4.112, 4.667, 12.758], [6.872, 9.967, 19.751], [8.697, 6.184, 17.784]]}, "structure_after_r2SCAN": {"cell_angstrom": [10.5, 10.5, 29.0], "elements": "O O O O O O Si O Si Si Si O O O O O Si Si Si O O O O O O Si Si Si O O O Si O O O O Si O O O O Si O O O O Si Si O O Si Si O O Si O O O O O Si Si Si Si O O O Si O O O Si O O Hf O O Hf O Hf O O O Hf O Hf O O O O Hf O Hf Hf Hf Hf O O O O O O Hf O O O Hf O Hf O O O O Hf O O Hf Hf O O O Hf O O Hf O Hf O O O Hf Hf O O O Hf Hf O O O O Hf O O O Ca O La O O O La Ca O O Ca Ca Ca O Ca O", "tags": "10111001101101000101001001100010000101111001000010001111001111100101010121112212222122111221211121121122211112112222121221122112211122122111222111111111111111111", "positions_angstrom": [[8.144, 1.932, 10.488], [5.072, 6.774, 6.515], [3.961, 7.01, 10.403], [7.531, 5.335, 11.514], [0.85, 8.251, 12.064], [7.881, 7.636, 6.178], [1.552, 8.604, 6.52], [9.736, 0.013, 11.749], [4.053, 5.48, 9.825], [4.148, 9.952, 6.353], [7.448, -0.042, 14.24], [2.834, 4.524, 10.298], [2.979, 3.093, 6.422], [3.897, 1.071, 13.056], [3.766, 5.393, 8.245], [9.77, 1.144, 8.61], [4.413, 2.364, 6.654], [4.819, 7.834, 11.562], [8.202, 1.289, 9.013], [5.397, 4.818, 10.449], [1.189, 4.68, 8.004], [5.832, 3.13, 6.346], [3.669, 0.886, 10.413], [2.469, 7.542, 7.385], [9.342, 5.638, 5.457], [0.82, 6.68, 11.565], [2.938, 1.289, 11.799], [9.357, 4.074, 5.903], [6.7, 7.83, 8.369], [0.802, 9.751, 7.384], [1.057, 6.598, 9.963], [0.252, 5.694, 8.865], [4.373, 0.968, 5.805], [9.897, 6.681, 7.864], [2.63, 5.498, 5.922], [8.33, 7.64, 10.29], [3.447, 0.871, 8.807], [1.068, 9.948, 14.585], [0.79, 9.746, 9.874], [6.405, 4.083, 13.257], [9.805, 6.264, 11.98], [7.42, 2.819, 6.626], [1.883, 1.278, 8.624], [5.512, 6.62, 12.456], [0.444, 3.66, 5.815], [4.423, 2.023, 8.242], [1.805, 4.212, 6.547], [0.62, 0.262, 8.623], [5.949, 8.71, 10.774], [3.784, 10.035, 7.945], [9.432, 7.019, 6.324], [6.34, 7.835, 6.792], [7.559, 0.632, 12.773], [9.486, 5.128, 9.74], [7.178, 8.667, 9.697], [8.454, 0.663, 15.422], [8.34, 2.939, 5.217], [7.462, 1.465, 7.559], [1.746, 5.585, 12.348], [2.199, 2.743, 11.973], [5.92, 5.044, 12.033], [8.679, 6.126, 10.772], [2.69, 4.298, 11.871], [3.541, 6.37, 6.97], [8.438, 3.956, 7.301], [7.699, 10.162, 9.336], [2.795, 9.296, 5.648], [8.77, 1.354, 11.958], [5.598, 9.187, 6.228], [1.827, 0.135, 12.123], [0.24, 7.899, 5.781], [0.617, 9.774, 11.464], [7.024, 2.739, 21.46], [2.845, 1.127, 19.719], [9.429, 4.246, 17.697], [3.654, 8.587, 15.361], [7.023, 9.74, 21.461], [3.185, 0.985, 21.958], [2.99, 0.896, 15.705], [0.52, 6.234, 23.053], [7.067, 0.987, 23.418], [9.552, 6.236, 21.659], [9.551, 2.736, 21.661], [1.718, 2.854, 19.382], [1.814, 4.485, 23.429], [0.52, 2.734, 23.053], [8.075, 7.917, 19.804], [2.681, 2.934, 17.63], [0.842, 0.116, 18.005], [7.067, 4.487, 23.416], [5.774, 2.734, 23.048], [0.757, 8.108, 19.17], [8.437, 4.485, 21.945], [7.115, 2.645, 19.374], [1.69, 5.128, 16.217], [4.667, 8.213, 17.036], [-0.626, 0.985, 23.474], [5.715, 1.287, 18.593], [5.91, 4.35, 19.193], [4.628, 0.984, 23.479], [8.143, 0.944, 19.821], [3.055, 6.384, 17.512], [0.52, 9.734, 23.054], [-0.627, 4.486, 23.475], [1.774, 6.238, 21.472], [5.607, 6.79, 15.876], [6.785, 1.059, 16.653], [0.572, 5.449, 18.056], [7.686, 7.375, 15.835], [9.55, 9.734, 21.662], [1.472, 6.526, 14.991], [6.265, 9.56, 17.116], [4.298, 9.735, 21.666], [5.774, 6.234, 23.047], [1.815, 0.988, 23.43], [4.627, 7.984, 23.478], [2.997, 9.998, 14.172], [8.437, 0.985, 21.946], [-0.065, 2.81, 18.668], [1.772, 2.739, 21.47], [7.025, 6.238, 21.46], [1.931, 6.454, 19.257], [8.746, 6.281, 14.732], [1.815, 7.987, 23.427], [3.186, 7.984, 21.956], [5.622, 7.207, 18.575], [7.154, 6.171, 19.32], [4.627, 4.484, 23.478], [7.066, 7.986, 23.415], [7.908, 2.702, 17.45], [2.062, 9.655, 19.287], [3.819, 1.328, 17.479], [-0.627, 7.983, 23.475], [4.298, 2.734, 21.666], [2.68, 4.559, 19.841], [5.774, 9.733, 23.048], [8.438, 7.984, 21.945], [8.43, 4.418, 19.732], [5.235, 2.414, 16.438], [3.185, 7.98, 19.877], [4.299, 6.234, 21.664], [3.185, 4.484, 21.957], [1.772, 9.741, 21.471], [0.038, 3.805, 16.017], [7.591, 8.866, 14.327], [9.436, 9.262, 18.59], [3.67, 9.784, 18.012], [4.969, 4.82, 17.184], [9.472, 2.509, 12.758], [6.048, 0.589, 14.83], [3.86, 8.587, 12.616], [0.41, 1.178, 15.997], [8.69, 4.462, 13.449], [3.407, 4.521, 15.414], [9.162, 8.392, 16.599], [4.773, 2.786, 14.201], [3.77, 6.551, 14.16], [-0.136, 7.998, 14.643], [4.064, 4.504, 12.661], [6.109, 9.595, 19.493], [7.912, 5.775, 17.457]]}, "run_times": ["melt and quench of 2 cells with the learned potential PET-MAD, 64 runs (161 atoms): 1,942 to 5,912 s each on 4 vCPUs (AMD EPYC, Intel Xeon).", "r²SCAN relaxation, 128 runs (161 atoms): 113 to 760 s each on 16 vCPUs (AMD EPYC, Intel Xeon).", "HSE06 single point, 4 runs (161 atoms): 579 to 783 s each on 16 vCPUs (AMD EPYC, Intel Xeon)."]}